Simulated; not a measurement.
{"formula": "AgS2", "space_group": "Pa-3", "property": "band gap", "method": {"name": "HSE06, without phonons or spin–orbit coupling", "program": "dft", "known_error": "In our tests HSE06 closed several narrow gaps, of up to 0.3 eV, and an optical one of 0.75 eV. A zero can also be false where the real crystal has a lower symmetry."}, "notes": ["The calculation keeps the crystal's symmetry, so it could miss a gap that needs orbitals or charges to order, or atoms to pair."], "values": {"band_gap_eV": 0.0}, "structure": {"cell": {"a": 6.198}, "sites": [["Ag", "4a", 0, 0, 0], ["S", "8c", 0.4065, 0.4065, 0.4065]], "relaxed_in": "r²SCAN", "starting_structure": "a calculated one, made by putting other elements into a structure from the Materials Project or the Crystallography Open Database and relaxing it with the learned potential PET-OMat"}, "ground_state": {"method": "r²SCAN", "program": "dft", "energy_above_hull_meV_per_atom": 0, "band_gap_eV": 0.0, "magnetic_order": "none"}, "run_times": {"this_property": ["HSE06 single point with band energies (12 atoms, 54 k-points, bands at 3 k-points): 31 s on 16 vCPUs (AMD EPYC).", "HSE06 single point (12 atoms, 54 k-points): 12 s on 16 vCPUs (AMD EPYC).", "Together these used 11 vCPU-minutes."]}}